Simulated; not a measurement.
{"formula": "BaPm2F8", "space_group": "C2/m", "property": "refractive index and optical absorption", "method": {"name": "r²SCAN by independent particles, moved to HSE06's gap, without excitons, local fields, phonons or spin–orbit coupling", "program": "our DFT code", "known_error": "We have no test with 4f electrons held in the core, and in our tests on 54 other crystals with direct gaps over 1.2 eV, it missed the refractive index measured below the gap by 3% on average."}, "notes": ["The 4f electrons of Pm are held in the core, so every transition from or to them is missing, and the real crystal can absorb light below these onsets.", "The onsets rest on HSE06's gap, which is too narrow in such halides, and leave out excitons, which lower a real edge and so take back part of that error. In our tests on five, that gap lay from 1.5 eV under the measured edge of absorption to 0.3 above it.", "The remaining notes are on the crystal's structure and ground state.", "Pm is calculated as trivalent, with its 4f electrons held in the core, so their moment and levels are left out. Its PAW file is pslibrary's, regenerated with an added f projector that was set by agreement with VASP.", "The gap in r²SCAN is usually too narrow, but the 4f levels that are left out, above all Pr's and Tb's, can really lie inside a wide gap, and make the real one narrower still."], "structure": {"cell": {"a": 7.172, "b": 10.75, "c": 4.359, "beta": 100.92}, "sites": [["Ba", "2a", 0, 0, 0], ["Pm", "4h", 0, 0.3232, 0.5], ["F", "4g", 0, 0.2516, 0], ["F", "4i", 0.3842, 0, 0.2123], ["F", "8j", 0.1866, 0.1376, 0.5643]], "relaxed_in": "r²SCAN", "starting_structure": "a guess, made by putting other elements into another crystal's structure, and relaxing or resizing it with learned potentials"}, "values": {"refractive_index_at_long_wavelengths": 1.55, "electronic_permittivity": 2.41, "refractive_index_at_589_nm": 1.56, "refractive_index_at_589_nm_by_polarisation": {"at 32° from c": 1.55, "at 21° from a": 1.56, "along b": 1.57}, "birefringence_at_long_wavelengths": 0.023, "birefringence_at_589_nm": 0.024, "abbe_number": 95, "onset_of_direct_absorption_at_1_per_μm_eV": 9.41, "onset_above_band_gap_eV": 0.17, "onset_of_direct_absorption_at_10_per_μm_eV": 10.25, "direct_absorption_at_589_nm_per_μm": 0, "efficiency_of_an_ideal_solar_cell_0.5_μm_thick_by_direct_absorption_percent": 0.0}, "ground_state": {"method": "r²SCAN", "program": "our DFT code", "energy_above_hull_meV_per_atom": 7, "magnetic_order_without_4f_moments": "none"}, "notes_on_the_results": {"notes": ["Every transition is moved up by 1.45 eV, which makes the least direct gap 9.25 eV, as in HSE06. That is also its band gap, to within 0.02 eV.", "The transition across r²SCAN's least direct gap, at Γ, is weak: its Kane energy 2|p|²/m is 0.48 eV, as a mean over polarisations. The first transition at that point whose mean Kane energy is 1 eV or more lies 1.06 eV higher.", "Some polarisation reaches 1 per μm at 9.27 eV, and at 9.87 eV all of them do, a spread of 0.59 eV. The first polarisation lies at 37° from c and the last at 36° from a, 79° apart.", "Up to 16 eV, the mean ε₂, smoothed by 0.1 eV, has a peak of 4.6 at 12.6 eV."]}, "run_times": {"this_property": ["Our DFT code, HSE06 single point with band energies (11 atoms, 36 k-points, bands at 6 k-points): 51 s on 16 vCPUs (Intel Xeon).", "Our DFT code, r²SCAN single point with independent-particle optics (11 atoms, 120 k-points, 60-point k-mesh for the optics, 102 bands, k·p interpolation between the k-points): 66 s on 4 vCPUs (Intel Xeon).", "Our DFT code, r²SCAN single point with independent-particle optics (11 atoms, 120 k-points, 1 k-point for the optics, 44 empty bands): 23 s on 4 vCPUs (Intel Xeon).", "Together these used 20 vCPU-minutes."]}}